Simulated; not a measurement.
{"kind": "the pinning of a ferroelectric domain wall by a point defect", "material": "AlN", "phase": "wurtzite (P6₃mc), whose non-polar parent has flat hexagonal layers. That phase is assumed, and needn't be the stable one, nor switch in practice", "condition": "on its own relaxed lattice", "wall": "180° wall on (10-10), the zigzag inversion boundary IDB*", "defect": "a vacancy of N, with a charge of +1", "site": "at (0.667, 0.333, 0) of the non-polar parent's cell", "method": "Plane-wave PAW DFT at 0 K, with no applied field and no zero-point energy, in our DFT code, whose builds are named with the runs below. The main method is r²SCAN+rVV10, on whose forces the structures were relaxed. The periodic cell has 432 sites and two walls, and is 24 Å long. Its vectors are held at the clean cell's, midway through a step. The defect repeats every 12.4 Å along the wall, one to 185 Å², and every energy is for that area. A uniform background balances its charge, with no correction. Its images make a charged sheet, whose field can attract a wall that is more polarisable than a domain. One wall was put at 4 places, 2.7 Å apart. At each, the defect began on its own site, wherever the switching had carried that, and its diffusion wasn't searched. Deep in a domain the defect lies 7.2 Å or more from either wall. Each time DFT relaxed it, the learned potential PET-MAD then relaxed 11 shaken copies, and DFT tried the lowest other forms that it found, and those from the wall's other places, if any. A wall's stated distance leaves out any slide or lean of under a fifth of a step. At its lowest place, the host's moves and any empty site count from a clean cell whose wall lies only about there, which can shift them by 0.1 Å or more. A climbing elastic band joins each place to the next. It began on the clean wall's path, and on another too where PET-MAD found a lower one from other orders of the moving rows. The wall was held flat, so that all the rows of atoms in one plane reverse together, and PET-MAD proposed the band's steps. A wall that moves row by row meets lower barriers. The values in r²SCAN, PBEsol, LDA and HSE06 are single points on the main method's structures, stretched to each one's own lattice, which tend to agree better than separate relaxations would. Our DFT code's energies are on a shifted 2×2×1 k-mesh, at a cutoff of 540 eV (510 in HSE06). Its search for lower electronic states was on for each of those points. They began as closed shells, and all of the main method's were also tested with spin.", "numerical_checks": "For 55 cases in AlN, GaN and ZnO, a cell of 1.5 or 2 times the area, with longer columns, changed 54 bindings by 0.012 eV on average (7% of their mean size, and 0.15 eV at most, though some under 0.04 eV rose by half or more), and one by 0.22 eV, or 46% (GaN's N vacancy with a charge of +3, which took another form in the wider cell). But the barrier through the defect, less the clean wall's, fell in 46 of the 47 that have one, on average by about 100% of its mean size, and in nine enough to change its sign. For three defects in PbTiO₃, at 2.25 times the area, those two changes were 27% and 87%. For six at HfO₂'s Pbca wall, at twice the area, they were 7% and 104%, and for a charged vacancy the second changed sign. At another of HfO₂'s (010) walls three bindings fell by 8 to 38%, most for a charged vacancy that had held the wall partway through a step. So barriers, and such bindings, hold only for the cell that is named. Other walls of fluorites, and the niobates, hadn't been compared so. In 16 cases VASP's bindings on the same structures differed by 4% on average. Three times as many shaken copies changed none of 15 defects in AlN, HfO₂ and PbTiO₃ by over 1 meV, but shakes can miss a lower form altogether. Only fluorites can have had such starts, and the method says if they did. ", "series": ["The 180° wall on (10-10), the zigzag inversion boundary IDB*, in AlN, on its own relaxed lattice, with a defect at (0.667, 0.333, 0) of the non-polar parent's cell, in a supercell of 432 sites, changing the defect", "The 180° wall on (10-10), the zigzag inversion boundary IDB*, in AlN, with a vacancy of N, with a charge of +1, at (0.667, 0.333, 0) of the non-polar parent's cell, changing the cell's width"], "lab_check": "No measured barrier or binding energy was found, nor any directly measured wall energy, so those are unchecked. The main method met five of six marks on walls' structure and gap, which were set beforehand. At GaN's (10-10) wall one domain's Ga layers lie 7.5 pm along c from the other's N layers, against a measured 8 ± 1 (7% less), and the wall expands by 4.7 pm, against 0 ± 4, which is the miss (1.7% of the planes' spacing; Labat et al., doi:10.1021/acsnano.5b03857). That plane is lower than (11-20), as is seen. The gap there is unchanged within 0.4%, where luminescence suggests a fall of 0.55% (arXiv:1607.04036). That met its mark only barely, so small changes of a gap shouldn't be trusted. In GaN with 31% Sc, the steps between facing columns are 2% larger for the metals, and 15% smaller for N, than those imaged in a film that its authors modelled at that share (arXiv:2312.08645).", "frame": "The wall lies in the xy plane, with the domain A above it and B below, and a step moves it upwards, so that B grows. From the non-polar parent, A's cations are shifted against its anions towards +x, and B's towards −x, and at a 90° wall both towards +z as well. A row is a line of atoms along x.", "meanings": "The binding energy is how far the lowest of the wall's places lies below the defect deep in the domain that it prefers. It's about zero or negative for a defect that repels the wall. The highest climb is the largest rise from any place to a later one as the wall passes, where steps beyond those calculated are taken to have the clean barrier.", "binding_energy_eV": {"r²SCAN+rVV10": 0.229, "r²SCAN": 0.222, "PBEsol": 0.204, "LDA": 0.214, "HSE06": 0.215}, "energy_deep_in_B_less_that_deep_in_A_eV": {"r²SCAN+rVV10": 0.0, "r²SCAN": 0.0, "PBEsol": 0.0, "LDA": 0.0, "HSE06": 0.0}, "clean_wall's_barrier_eV": {"r²SCAN+rVV10": 6.034, "r²SCAN": 6.017, "PBEsol": 5.594, "LDA": 5.791, "HSE06": 5.947}, "barrier_of_the_step_through_the_defect_upwards_and_downwards_eV": {"r²SCAN+rVV10": [5.304, 5.562], "r²SCAN": [5.293, 5.55], "PBEsol": [4.907, 5.132], "LDA": [5.08, 5.315], "HSE06": [5.231, 5.486]}, "highest_climb_to_pass_the_defect_upwards_and_downwards_eV": {"r²SCAN+rVV10": [6.263, 6.274], "r²SCAN": [6.239, 6.251], "PBEsol": [5.798, 5.811], "LDA": [6.005, 6.016], "HSE06": [6.162, 6.172]}, "agreement": "The methods agree on the sign of the defect's binding energy to the wall, and span 11% of the largest value. The methods agree on the sign of the barrier of the step through the defect, as the mean of its two directions, less the clean wall's, and span 5% of the largest value. The methods agree on the sign of the highest climb to pass the defect, in the harder direction, less the clean wall's barrier, and span 10% of the largest value.", "as_the_wall_passes": {"states": ["defect deep in A", "wall 4.5 Å below the defect", "top of band 1", "wall 1.8 Å below the defect", "top of band 2", "wall 0.9 Å above the defect", "top of band 3", "wall 3.6 Å above the defect", "defect deep in B"], "energies_eV": {"r²SCAN+rVV10": [0.0, 0.01, 6.046, 0.029, 5.333, -0.229, 6.008, -0.025, 0.0], "r²SCAN": [0.0, 0.01, 6.028, 0.035, 5.328, -0.222, 5.993, -0.025, 0.0], "PBEsol": [0.0, 0.009, 5.606, 0.021, 4.928, -0.205, 5.566, -0.021, 0.0], "LDA": [0.0, 0.009, 5.802, 0.02, 5.101, -0.214, 5.762, -0.022, 0.0], "HSE06": [0.0, 0.01, 5.957, 0.04, 5.271, -0.215, 5.926, -0.026, 0.0]}}, "in_r²SCAN+rVV10": {"clean_wall_energy_mJ_per_m2": 257, "single_domain": {"lattice_Å": {"a": 3.104, "c": 4.973}, "change_of_polarisation_as_the_wall_passes_by_Berry_phases_µC_per_cm2": 269.7}, "deep_in_A": {"a vacancy of N": {"distances_of_the_nearest_counter_ions_from_the_empty_site_Å": [1.93, 1.93, 1.94, 1.98, 3.09]}, "furthest_move_of_a_host_atom": "Al, by 0.08 Å"}, "deep_in_B": {"a vacancy of N": {"distances_of_the_nearest_counter_ions_from_the_empty_site_Å": [1.93, 1.93, 1.94, 1.98, 3.09]}, "furthest_move_of_a_host_atom": "Al, by 0.09 Å"}, "at_the_lowest_of_the_wall's_places": {"a vacancy of N": {"distances_of_the_nearest_counter_ions_from_the_empty_site_Å": [1.88, 1.88, 1.88, 2.13, 3.07]}, "furthest_move_of_a_host_atom": "Al, by 0.21 Å"}}, "from_the_last_filled_level_to_the_first_empty_one_on_the_k-mesh_deep_in_A_deep_in_B_and_at_the_lowest_place_eV": {"about": "The charged sheet bends the bands across this cell, which can narrow these by 1 eV or more, and in a squat cell its images can widen them. So they're neither the crystal's gap nor a lone defect's level.", "r²SCAN+rVV10": [4.15, 4.15, 4.06], "HSE06": [4.69, 4.69, 4.59], "with_the_walls_and_no_defect": {"r²SCAN+rVV10": 5.18, "HSE06": 5.93}}, "structure_in_r²SCAN+rVV10": {"about": "The atoms within 3.9 Å of the defect at the lowest of the wall's places, in Å from it.", "atoms": ["Al 0.094 0.001 1.877", "Al -0.580 -1.565 -0.872", "Al -0.580 1.566 -0.872", "Al 2.132 0.001 0.013", "N 1.990 0.001 1.846", "N -2.452 -1.539 -0.864", "N -2.452 1.540 -0.864", "N 0.018 -1.539 -2.648", "N 0.018 1.540 -2.648", "Al -3.072 0.001 -0.002", "N 2.503 -1.559 -0.877", "N 2.503 1.560 -0.877", "N 0.008 -3.089 0.002", "N 0.008 3.090 0.002", "N -0.487 -1.544 2.727", "N -0.487 1.546 2.727", "N -2.954 0.001 1.869", "Al -0.580 0.000 -3.565", "Al 0.099 -3.109 1.883", "Al 0.099 3.111 1.883", "Al 1.914 -1.550 -2.681", "Al 1.913 1.551 -2.681", "Al 1.929 -3.114 0.000", "Al 1.929 3.115 0.000"]}, "run_times": ["r²SCAN+rVV10 relaxation of the unit cell in our DFT code, with starts or steps proposed by the learned potential PET-MAD, and its Berry phases (4 atoms): 26 s on 8 vCPUs (AMD EPYC).", "r²SCAN+rVV10 relaxations and elastic bands of a clean wall in our DFT code, with starts or steps proposed by the learned potential PET-MAD (36 atoms): 259 s on 8 vCPUs (AMD EPYC).", "r²SCAN+rVV10 single points in our DFT code, with a search for lower electronic states (36 atoms): 39 s on 8 vCPUs (AMD EPYC).", "r²SCAN+rVV10 relaxations and elastic bands of the clean wall in the defect's cell, in our DFT code, with starts or steps proposed by the learned potential PET-MAD (432 atoms): 4,038 s on 32 vCPUs (AMD EPYC).", "r²SCAN+rVV10 relaxations of the defect with the wall at one place, in our DFT code, with starts or steps proposed by the learned potential PET-MAD, 6 runs (431 atoms): 222 to 387 s each on 16 vCPUs (AMD EPYC).", "r²SCAN+rVV10 relaxations in our DFT code, where the defect's forms at the wall's places differed, from each other's: 5 s on 16 vCPUs (AMD EPYC).", "r²SCAN+rVV10 elastic bands of one step of the wall, in our DFT code, with starts or steps proposed by the learned potential PET-MAD, 3 runs (431 atoms): 2,449 to 8,473 s each on 16 vCPUs (AMD EPYC).", "r²SCAN+rVV10 single points in our DFT code, with a search for lower electronic states (432 atoms): 626 s on 16 vCPUs (AMD EPYC).", "r²SCAN relaxation of the unit cell in our DFT code, with starts or steps proposed by the learned potential PET-MAD, and its Berry phases (4 atoms): 22 s on 8 vCPUs (AMD EPYC).", "r²SCAN single points in our DFT code, with a search for lower electronic states, 2 runs (431 to 432 atoms): 438 to 889 s each on 16 vCPUs (AMD EPYC).", "PBEsol relaxation of the unit cell in our DFT code, with starts or steps proposed by the learned potential PET-MAD, and its Berry phases (4 atoms): 20 s on 8 vCPUs (AMD EPYC).", "PBEsol single points in our DFT code, with a search for lower electronic states, 2 runs (431 to 432 atoms): 320 to 915 s each on 16 vCPUs (AMD EPYC).", "LDA relaxation of the unit cell in our DFT code, with starts or steps proposed by the learned potential PET-MAD, and its Berry phases (4 atoms): 17 s on 8 vCPUs (AMD EPYC).", "LDA single points in our DFT code, with a search for lower electronic states, 2 runs (431 to 432 atoms): 318 to 607 s each on 16 vCPUs (AMD EPYC).", "HSE06 relaxation of the unit cell in our DFT code, with starts or steps proposed by the learned potential PET-MAD (4 atoms): 19 s on 8 vCPUs (AMD EPYC).", "HSE06 single points in our DFT code, with a search for lower electronic states, 2 runs (431 to 432 atoms): 184 to 295 s each on one H200.", "r²SCAN+rVV10 single points in our DFT code, with a search for lower electronic states (431 atoms): 2,407 s on 32 vCPUs (AMD EPYC)."]}